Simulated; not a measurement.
{"material": "amorphous SiO₂/largely crystalline HfO₂ with an oxide layer of 75% Tc and 25% Be", "family": "dipole layers between amorphous silica and largely crystalline hafnia", "design": {"dopant": "Be", "codopant": "Tc", "share": 75}, "added_cations_1e14_per_cm2": {"Be": 1.81, "Tc": 5.44}, "method": "Learned potentials made this structure. NEP89 quenched the two films, and PET-MAD relaxed them, and then, with every mass set to 25 u, melted the middle of the stack at 5000 K, held it at 3200 K for 4.5 ps, cooled it to 1400 K in 9 ps and then to 100 K, and relaxed it. r²SCAN at 500 eV (PAW, Γ point, dipole correction) then relaxed it for up to 12 steps, towards 0.12 eV/Å. Atoms tagged 0 stayed where the potentials put them, and those tagged 2 moved as one body. The undoped stacks' and crystalline oxides' values were calculated beforehand in the DFT code, with the same PAW files. A threshold shift is the vacuum step of a blank, which is the same stack with a layer of HfO₂, less this stack's. In trials with Tc alone, no chain of bonds joined the silica to the hafnia in 8 of 11 cells. The shift of such a cell is that of two separate faces with the oxide between them, and not of a bonded gate stack.", "check_against_measurements": "This method missed its check: for six elements, differences between mean shifts were 0.32 V off, where 0.25 was allowed and predicting no change gives 0.44. That supports a large change's direction, and not its size. The other quantities are unchecked. No measured shift was compared for Be. No measured shift was compared for Tc.", "limits": "There is no silicon channel, gate metal or fixed charge, and the layer was put at the interface by hand. The potentials have no explicit long-range electrostatics. PET-MAD's energies favour large dipoles more than r²SCAN's do, so it probably exaggerates differences between layers. The slab's free faces can set its gap. The melt's height is fixed by an assumed volume for each oxide, which the added thickness mostly repeats.", "note": "This is one small glass. Its step scatters from glass to glass by 0.6 to 1.2 V, depending on the layer, so only the mean of many is a prediction. A state's shares are as the DFT code divides it among the atoms, and another division would give other shares.", "zero_of_the_shifts": "The blank only adds HfO₂ to HfO₂, which should shift nothing, yet its vacuum step lies 0.26 ± 0.05 V from that of the stack with no layer, for an unknown cause. So the zero of these shifts is unsure by about that much, and those from the blank were mostly more negative than the measured ones.", "r2SCAN": {"vacuum_step_hafnia_less_silica_eV": -2.597, "slab_gap_eV": 1.255, "highest_filled_state_shares": {"Si": 0.04, "O": 0.96, "Hf": 0.0, "Be": 0.0, "Tc": 0.0}, "lowest_empty_state_shares": {"Si": 0.0, "O": 0.47, "Hf": 0.03, "Be": 0.0, "Tc": 0.49}, "threshold_shift_V": 1.057, "largest_force_left_eV_per_angstrom": 0.898, "dopants": {"Be": {"effective_coordination_number": 3.09, "oxygen_bond_angstrom": 1.563, "share_of_its_oxygens_on_Si": 0.0, "share_of_its_oxygens_on_Hf": 1.0}, "Tc": {"effective_coordination_number": 3.99, "oxygen_bond_angstrom": 1.732, "share_of_its_oxygens_on_Si": 0.04, "share_of_its_oxygens_on_Hf": 0.56}}, "Si_O_Si_bridges": 47, "oxygens_on_one_Si": 2, "O_O_bonds": 0}, "structure_from_the_learned_potentials": {"cell_angstrom": [10.5, 10.5, 32.0], "elements": "Si O Si O O O O Si Si Si O Si Si O O O O O Si O O O Si Si O O Si O O Si Si O Si O O O O O Si O O Si O O O O O Si Si O O O O Si Si O O O O O O Si Si O O O O Si O Si O O O Hf Hf O Hf Hf O Hf Hf O O O O O O O O O Hf Hf Hf O O O O O O O Hf Hf Hf Hf O O O O Hf O O O Hf O O Hf O O O O O Hf O O O O O Hf O O O O Hf O Hf Hf Hf Hf O O O O O Hf O O Be O O Be O O O Tc O O O Tc O O O O O Tc O O O O Tc Tc O O Tc O O", "tags": "1111100100001101100111010101011000010011100001010010110000011100101110112221112112112111112221111212111212121111121222121121221211121111121112211111111111111111111111111111111", "positions_angstrom": [[6.298, 6.848, 9.906], [9.434, 9.503, 12.781], [1.719, 4.198, 10.847], [3.336, 1.478, 12.318], [7.243, 0.38, 10.1], [4.228, 0.771, 6.276], [3.615, 0.023, 8.631], [10.353, 6.47, 10.447], [8.544, 1.323, 6.392], [1.654, 8.799, 6.896], [7.317, 7.693, 6.373], [6.32, 3.353, 6.428], [7.73, 4.73, 11.244], [7.384, 3.54, 10.16], [10.498, 6.438, 8.817], [6.566, 5.86, 11.17], [9.026, 5.631, 10.869], [3.289, 8.769, 6.727], [4.272, 9.977, 7.246], [6.673, 8.365, 10.295], [1.101, 10.48, 12.049], [2.921, 3.68, 20.674], [1.027, 1.058, 6.107], [5.972, 3.188, 9.416], [3.034, 5.487, 8.293], [4.937, 2.267, 10.226], [7.544, 6.204, 7.016], [0.012, 8.017, 10.975], [8.376, 9.32, 8.256], [4.783, 1.425, 11.603], [7.207, 2.597, 13.361], [3.107, 3.1, 7.402], [0.102, 6.146, 7.238], [7.594, 2.522, 5.844], [7.888, 10.376, 5.976], [0.273, 1.412, 17.149], [9.104, 5.886, 6.709], [1.35, 9.315, 8.438], [1.861, 1.376, 11.677], [9.774, 10.44, 10.199], [0.987, 5.592, 11.195], [2.081, 4.222, 7.937], [1.308, 1.248, 7.713], [0.946, 4.78, 6.93], [2.177, 1.953, 5.329], [1.31, 2.932, 11.809], [8.712, 1.345, 8.036], [6.448, 9.776, 11.025], [7.343, 9.203, 6.976], [6.665, 4.953, 6.436], [6.814, 2.802, 14.901], [1.139, 9.95, 5.849], [4.958, 10.36, 11.18], [3.995, 5.449, 9.585], [8.544, 0.18, 9.16], [5.803, 9.532, 7.368], [6.145, 2.661, 7.907], [0.892, 7.412, 6.588], [7.179, 6.339, 8.595], [7.784, 3.98, 12.683], [1.359, 3.761, 9.317], [8.187, 10.31, 13.405], [2.012, 0.276, 8.824], [4.918, 3.121, 5.591], [3.289, 4.682, 10.838], [10.025, 1.533, 5.747], [1.944, 1.167, 10.101], [10.354, 9.574, 11.471], [5.262, 4.588, 9.154], [3.613, 2.255, 6.102], [4.663, 6.913, 9.761], [6.957, 9.715, 12.543], [2.107, 9.538, 24.822], [9.113, 7.866, 25.952], [0.374, 5.43, 24.344], [0.216, 8.283, 20.835], [9.107, 2.555, 23.778], [3.371, 10.479, 18.52], [9.123, 4.44, 24.849], [0.208, 0.082, 21.48], [5.555, 7.414, 22.165], [7.364, 6.622, 26.08], [8.476, 2.456, 19.044], [7.465, 1.019, 23.593], [5.612, 1.474, 25.526], [2.633, 6.745, 20.415], [3.209, 4.954, 18.273], [3.356, 1.044, 20.273], [4.729, 3.134, 16.483], [3.673, 0.891, 23.473], [3.854, 0.139, 25.359], [7.356, 0.138, 25.371], [5.611, 7.875, 25.946], [0.397, 0.978, 23.492], [3.854, 3.416, 23.403], [0.35, 6.378, 22.472], [6.058, 4.482, 20.387], [3.866, 9.061, 26.662], [8.844, 4.813, 20.701], [9.114, 1.47, 25.542], [9.807, 3.047, 20.18], [7.35, 8.602, 16.195], [4.177, 10.351, 21.658], [3.874, 5.433, 24.342], [8.328, 1.415, 13.192], [2.113, 1.474, 25.524], [8.937, 9.527, 22.181], [2.102, 6.968, 24.145], [6.496, 8.807, 19.243], [9.723, 10.477, 19.756], [9.67, 4.534, 16.454], [7.255, 1.31, 17.02], [2.092, 2.554, 23.835], [5.624, 4.447, 24.839], [8.538, 6.97, 15.788], [0.353, 0.136, 25.369], [5.604, 6.967, 24.14], [3.864, 6.62, 26.083], [0.372, 3.539, 23.272], [0.359, 9.056, 26.671], [5.126, 0.761, 14.969], [7.478, 0.455, 21.547], [7.353, 9.059, 26.671], [3.894, 8.46, 22.483], [2.123, 4.444, 24.841], [0.364, 6.616, 26.089], [7.36, 3.542, 23.3], [7.379, 5.431, 24.342], [4.204, 5.805, 22.316], [7.972, 9.949, 14.949], [0.623, 3.928, 18.723], [5.613, 9.539, 24.81], [3.913, 5.26, 20.327], [1.808, 3.818, 16.168], [10.269, 8.832, 18.804], [9.162, 7.5, 22.059], [5.638, 2.5, 23.703], [2.11, 7.87, 25.951], [5.717, 6.861, 20.122], [4.89, 0.837, 17.562], [9.039, 1.865, 21.729], [9.117, 6.963, 24.144], [9.107, 9.534, 24.825], [1.982, 7.698, 21.952], [8.263, 8.761, 18.032], [7.62, 5.443, 18.344], [2.435, 2.264, 20.43], [5.67, 1.376, 21.898], [10.37, 6.76, 18.024], [7.633, 1.312, 18.512], [8.122, 7.375, 20.234], [2.649, 2.127, 18.219], [10.459, 9.165, 16.601], [5.704, 1.772, 16.185], [2.592, 0.013, 16.406], [0.764, 6.408, 15.366], [1.597, 9.57, 18.657], [9.979, 6.174, 16.408], [5.361, 5.837, 17.137], [7.039, 0.267, 19.559], [6.263, 9.256, 21.629], [4.498, 9.374, 19.757], [0.954, 1.908, 20.768], [4.698, 6.605, 15.774], [5.793, 8.723, 17.446], [3.344, 7.518, 16.23], [0.575, 0.547, 14.613], [7.374, 6.343, 22.43], [0.865, 0.136, 16.207], [7.367, 5.593, 19.969], [4.192, 5.431, 14.684], [5.989, 7.601, 15.007], [2.102, 3.702, 17.8], [2.019, 9.782, 21.76], [5.892, 2.062, 12.569]]}, "structure_after_r2SCAN": {"cell_angstrom": [10.5, 10.5, 32.0], "elements": "Si O Si O O O O Si Si Si O Si Si O O O O O Si O O O Si Si O O Si O O Si Si O Si O O O O O Si O O Si O O O O O Si Si O O O O Si Si O O O O O O Si Si O O O O Si O Si O O O Hf Hf O Hf Hf O Hf Hf O O O O O O O O O Hf Hf Hf O O O O O O O Hf Hf Hf Hf O O O O Hf O O O Hf O O Hf O O O O O Hf O O O O O Hf O O O O Hf O Hf Hf Hf Hf O O O O O Hf O O Be O O Be O O O Tc O O O Tc O O O O O Tc O O O O Tc Tc O O Tc O O", "tags": "1111100100001101100111010101011000010011100001010010110000011100101110112221112112112111112221111212111212121111121222121121221211121111121112211111111111111111111111111111111", "positions_angstrom": [[6.294, 6.858, 9.898], [9.474, 9.474, 12.791], [1.724, 4.216, 10.841], [3.345, 1.522, 12.32], [7.242, 0.388, 10.095], [4.228, 0.771, 6.276], [3.615, 0.023, 8.631], [10.37, 6.496, 10.444], [8.544, 1.323, 6.392], [1.654, 8.799, 6.896], [7.317, 7.693, 6.373], [6.32, 3.353, 6.428], [7.746, 4.762, 11.237], [7.418, 3.579, 10.141], [10.498, 6.438, 8.817], [6.574, 5.88, 11.168], [9.04, 5.673, 10.898], [3.289, 8.769, 6.727], [4.272, 9.977, 7.246], [6.654, 8.377, 10.288], [1.074, 10.55, 12.132], [3.334, 3.891, 20.829], [1.027, 1.058, 6.107], [6.001, 3.206, 9.415], [3.034, 5.487, 8.293], [5.008, 2.298, 10.291], [7.544, 6.204, 7.016], [0.061, 8.042, 10.966], [8.376, 9.32, 8.256], [4.811, 1.451, 11.654], [7.297, 2.568, 13.318], [3.107, 3.1, 7.402], [0.102, 6.146, 7.238], [7.594, 2.522, 5.844], [7.888, 10.376, 5.976], [0.249, 2.114, 17.787], [9.104, 5.886, 6.709], [1.35, 9.315, 8.438], [1.864, 1.409, 11.69], [9.775, 10.449, 10.211], [0.998, 5.612, 11.19], [2.081, 4.222, 7.937], [1.308, 1.248, 7.713], [0.946, 4.78, 6.93], [2.177, 1.953, 5.329], [1.319, 2.961, 11.808], [8.712, 1.345, 8.036], [6.448, 9.787, 11.019], [7.343, 9.203, 6.976], [6.665, 4.953, 6.436], [7.076, 2.634, 14.93], [1.139, 9.95, 5.849], [4.973, 10.387, 11.228], [3.997, 5.453, 9.578], [8.544, 0.18, 9.16], [5.803, 9.532, 7.368], [6.145, 2.661, 7.907], [0.892, 7.412, 6.588], [7.179, 6.339, 8.595], [7.762, 3.999, 12.678], [1.365, 3.762, 9.319], [8.24, 10.347, 13.322], [2.012, 0.276, 8.824], [4.918, 3.121, 5.591], [3.294, 4.691, 10.836], [10.025, 1.533, 5.747], [1.938, 1.133, 10.124], [10.387, 9.594, 11.478], [5.267, 4.594, 9.156], [3.613, 2.255, 6.102], [4.661, 6.915, 9.756], [6.992, 9.708, 12.53], [2.537, 9.734, 25.042], [9.543, 8.062, 26.172], [0.804, 5.626, 24.564], [0.583, 8.632, 21.07], [9.535, 2.753, 23.971], [3.586, 10.568, 18.662], [9.552, 4.636, 25.07], [0.613, 0.338, 21.703], [5.935, 7.63, 22.417], [7.794, 6.817, 26.3], [8.334, 2.592, 19.121], [7.875, 1.199, 23.797], [6.041, 1.67, 25.747], [3.018, 6.985, 20.669], [3.357, 5.304, 18.499], [3.742, 1.243, 20.422], [5.327, 3.689, 16.604], [4.076, 1.099, 23.704], [4.284, 0.334, 25.579], [7.785, 0.334, 25.591], [6.04, 8.07, 26.166], [0.796, 1.166, 23.693], [4.281, 3.632, 23.64], [0.771, 6.628, 22.684], [6.404, 4.769, 20.571], [4.296, 9.256, 26.882], [9.146, 4.695, 20.779], [9.544, 1.666, 25.763], [9.984, 2.861, 20.02], [7.478, 9.4, 16.552], [4.518, 10.61, 21.853], [4.304, 5.629, 24.563], [8.4, 1.429, 12.951], [2.542, 1.67, 25.745], [9.28, 9.735, 22.442], [2.532, 7.163, 24.366], [6.564, 9.038, 19.541], [9.784, 10.868, 20.114], [9.903, 5.218, 16.4], [7.293, 1.086, 17.117], [2.533, 2.768, 24.062], [6.054, 4.643, 25.06], [8.63, 7.658, 16.065], [0.783, 0.332, 25.59], [6.034, 7.162, 24.36], [4.293, 6.815, 26.303], [0.813, 3.728, 23.541], [0.789, 9.252, 26.891], [4.79, 1.344, 15.14], [7.868, 0.668, 21.719], [7.783, 9.255, 26.891], [4.289, 8.689, 22.741], [2.553, 4.64, 25.061], [0.794, 6.811, 26.309], [7.784, 3.745, 23.537], [7.808, 5.626, 24.562], [4.609, 6.021, 22.524], [8.037, 10.197, 14.89], [0.68, 4.395, 19.021], [6.042, 9.735, 25.03], [4.282, 5.494, 20.512], [1.94, 4.173, 16.46], [10.39, 9.19, 19.113], [9.574, 7.735, 22.313], [6.068, 2.698, 23.922], [2.54, 8.066, 26.171], [6.239, 7.124, 20.452], [4.877, 1.397, 17.731], [9.4, 2.115, 21.923], [9.546, 7.159, 24.364], [9.537, 9.73, 25.045], [2.395, 7.948, 22.207], [8.336, 9.048, 18.392], [7.882, 5.695, 18.567], [2.806, 2.483, 20.456], [6.064, 1.589, 22.139], [10.682, 7.36, 18.034], [7.504, 1.424, 18.65], [8.766, 7.384, 20.429], [2.765, 2.578, 18.537], [10.317, 9.95, 16.994], [5.783, 2.083, 16.285], [2.407, 0.681, 16.65], [0.812, 7.26, 15.285], [1.661, 10.106, 19.037], [10.144, 6.87, 16.42], [5.33, 6.78, 17.986], [7.071, 0.487, 19.82], [6.608, 9.473, 21.799], [4.601, 9.464, 20.039], [1.305, 2.072, 20.856], [4.683, 7.624, 16.644], [5.813, 9.388, 17.77], [3.418, 8.697, 17.209], [0.298, 1.434, 15.063], [7.823, 6.523, 22.62], [0.703, 0.928, 16.604], [7.836, 5.746, 20.22], [3.858, 6.524, 15.696], [5.963, 8.223, 15.586], [2.164, 4.117, 18.105], [2.408, 10.032, 22.049], [5.891, 2.048, 12.698]]}, "run_times": ["melt and quench of 2 cells with the learned potential PET-MAD, 64 runs (175 atoms): 2,237 to 7,540 s each on 4 vCPUs (AMD EPYC, Intel Xeon).", "r²SCAN relaxation, 126 runs (175 atoms): 213 to 1,659 s each on 16 vCPUs (AMD EPYC, Intel Xeon).", "HSE06 single point, 3 runs (175 atoms): 982 to 1,616 s each on 16 vCPUs (AMD EPYC, Intel Xeon)."]}